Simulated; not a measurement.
{"title": "Diffusion of Cu through TiN, by N vacancies", "series": ["Cu in conducting nitrides, on a non-metal's site", "Guests in TiN, on the N site"], "method": "Plane-wave PAW DFT in our DFT code, in a neutral periodic cell of the ideal crystal, of fixed size, at 0 K, with no zero-point energy or spin–orbit coupling. The learned potential PET-OMat-S 1.0 proposed starting structures, and gives none of the values. r²SCAN relaxed them with quicker settings: a 2×2×2 k-mesh, a smearing of 0.2 eV, coarser grids, larger cores for a host's late metals, and plane waves that fade out around 390 eV. r²SCAN's energies are single points at those structures, on a 6×6×6 mesh (interpolated from a coarser one) with that cutoff at 510 eV and a search for lower electronic and magnetic states, and are extrapolated from a smearing of 0.1 eV to none. PBEsol, RPBE and optB86b-vdW gave single points on the coarse mesh, with spin only where r²SCAN has moments and with those structures stretched to each one's own lattice, and take r²SCAN's correction for the mesh. HSE06 did likewise at r²SCAN's lattice, for r²SCAN's lowest form and highest saddle alone, though a hybrid on so coarse a mesh is unreliable in a conductor.", "search": "The potential found 3 forms and tried 26 paths between them. r²SCAN then made 4 relaxations, screened the saddles that could matter by single points, and made 2 climbing-image elastic bands, from bent starts. No saddle's vibrations were calculated. The search allows one vacancy, within 5.4 Å of the guest, and at most one host atom on a wrong site, so it leaves out clusters of vacancies. This is diffusion through the perfect lattice, while in a real film grain boundaries are often much faster.", "definitions": "The migration barrier is the highest saddle of the lowest path found on which the guest can travel without end, over the defect's lowest form. The pair has to travel as a whole, so the vacancy must also get round the guest, or leave it and come back. A binding energy is positive where the two attract. The activation energies are the highest saddle over the lone guest on its site, with and without the cost of making the vacancy, and hold at low temperature while few guests are paired. But where a vacancy costs less than the binding energy, most guests on these sites are paired in equilibrium, so the one with equilibrium vacancies counts from the pair, and equals the migration barrier. Clusters aren't allowed for. A guest that prefers another sort of site has to pay that difference too. A removed host atom goes to a reservoir at either of two limits. Each is where the host meets that pure element (hexagonal close-packed Ti; N₂ gas) or, if that comes first, where the other element's vacancies cost nothing. Each method has its own limits, which are named as in r²SCAN. These are outer bounds, which ignore antisites, the host's other compounds and any that the guest would form. A relaxation volume is by how much the defect would swell a free crystal, and directions are on the conventional cell's three axes.", "known_errors": "Against measurements, the main method's activation energies with equilibrium vacancies, taken at a pure element's chemical potential or midway between the two and not at these records' narrower limits, were 51% off on average (2.25 eV, and at worst 101% too high, for Mo in MoSi₂) for 10 cases in TiC, ZrC, NbC, NiAl, MoSi₂, TiSi₂, CoSi₂ and TiN, and 9 were too high. That misses our mark for the values. The other functionals erred alike. The cell's size and the search's limits explain a part. The rest, which wasn't tested, is probably that real samples are off stoichiometry, and diffuse by clusters of defects or along boundaries. So diffusion in a real film may be many decades faster. The barrier wasn't checked apart from the other terms. In tests, a final mesh 1.6 times as dense moved 9 barriers by 0.01 eV on average (0.4% of their size, and 0.03 eV at most), and 21 vacancies' formation energies by 0.03 eV on average (1.4% of their size, and 0.13 eV at most). Cells of twice the size moved 14 barriers by 0.09 eV on average (3.0% of their size, and 0.39 eV at most), and 12 vacancies' formation energies by 0.07 eV on average (2.3% of their size, and 0.29 eV at most). VASP in our DFT code's place moved 7 barriers by 0.01 eV on average (0.3% of their size, and 0.02 eV at most), and 4 vacancies' formation energies by 0.01 eV on average (0.3% of their size, and 0.02 eV at most). The search can miss a lower path or form. Of 53 routes that a test searched again, twice as hard and with other potentials, 4 ended with a saddle or a resting form over 0.1 eV lower, and 2 with one that much higher, by up to 23% of the barrier. Binding energies are less sure in proportion. The denser mesh moved 7 of them by 0.03 eV on average (9% of their size, and 0.06 eV at most), and the larger cells moved 10 by 0.04 eV (10%, and 0.14 eV at most).", "host": {"name": "TiN", "structure": "rock salt", "space_group": "Fm-3m (225)", "r²SCAN lattice constants, Å": [4.232, 4.232, 4.232], "r²SCAN bulk modulus, GPa": 296, "supercell": "128 sites, at least 11.97 Å from their images", "formation energy, eV per atom": {"r²SCAN": -1.95, "PBEsol": -1.93, "RPBE": -1.52, "optB86b-vdW": -1.94}, "r²SCAN mean Bader charges, e": {"Ti": 1.83, "N": -1.83}, "r²SCAN chemical potentials, in eV from the pure elements'": {"Ti-rich (where N vacancies cost nothing)": {"Ti": -0.89, "N": -3.01}, "N-rich (where Ti vacancies cost nothing)": {"Ti": -3.11, "N": -0.8}}}, "values": {"migration barrier, eV": {"r²SCAN": 2.89, "PBEsol": 2.82, "RPBE": 2.55, "optB86b-vdW": 2.86, "HSE06": 2.7}, "vacancy's formation energy, eV": {"against pure N": {"r²SCAN": 3.01, "PBEsol": 2.77, "RPBE": 2.05, "optB86b-vdW": 2.93}, "Ti-rich (where N vacancies cost nothing)": {"r²SCAN": 0.0, "PBEsol": 0.0, "RPBE": 0.0, "optB86b-vdW": 0.0}, "N-rich (where Ti vacancies cost nothing)": {"r²SCAN": 2.22, "PBEsol": 2.54, "RPBE": 1.76, "optB86b-vdW": 2.52}}, "activation energy with equilibrium vacancies, eV": {"Ti-rich (where N vacancies cost nothing)": {"r²SCAN": 2.89, "PBEsol": 2.82, "RPBE": 2.55, "optB86b-vdW": 2.86}, "N-rich (where Ti vacancies cost nothing)": {"r²SCAN": 5.08, "PBEsol": 5.33, "RPBE": 4.29, "optB86b-vdW": 5.36}}, "binding energy of the lowest pair, eV": {"r²SCAN": 0.03, "PBEsol": 0.03, "RPBE": 0.02, "optB86b-vdW": 0.02}, "activation energy at a fixed concentration of vacancies, eV": {"r²SCAN": 2.87, "PBEsol": 2.79, "RPBE": 2.53, "optB86b-vdW": 2.84}, "r²SCAN binding energy of a pair 5.18 Å apart, eV": 0.03, "the path's highest hop that moves the guest": {"in which": "the guest moves 2.81 Å", "its top over the lowest pair, eV": {"r²SCAN": 1.88, "PBEsol": 1.92, "RPBE": 1.77, "optB86b-vdW": 1.97}}, "directions": "That barrier is for travel in all three dimensions.", "agreement": "r²SCAN, PBEsol, RPBE and optB86b-vdW put the migration barrier from 2.55 to 2.89 eV, a spread of 12% of r²SCAN's value."}, "rates": {"about": "Each is log₁₀ of a rate in s⁻¹, as ν exp(−E/kT) with that functional's energy. ν is 10 THz, the frequency in a sine-shaped well of the limiting hop's r²SCAN height, length and mass. That leaves out the entropy and the number of equivalent hops, which can add two or more decades, and an error of 0.1 eV is 0.75 decades at 400 °C.", "one pair's passages over the highest saddle": {"100 °C": {"r²SCAN": -26.0, "PBEsol": -25.1, "RPBE": -21.4, "optB86b-vdW": -25.7}, "400 °C": {"r²SCAN": -8.6, "PBEsol": -8.1, "RPBE": -6.1, "optB86b-vdW": -8.4}, "800 °C": {"r²SCAN": -0.6, "PBEsol": -0.2, "RPBE": 1.0, "optB86b-vdW": -0.4}}}, "the lowest form, in r²SCAN": {"form": "The guest is on a site of N, 0.0 Å from its centre. Empty site: N (5.2 Å from the guest).", "guest's nearest atoms' distances, Å": {"Ti": [2.28, 2.28, 2.29, 2.29, 2.29, 2.29]}, "guest's moment, μB": 0.0, "relaxation volume, Å³": 9.1, "atoms around the guest (x y z from it, Å)": "Ti 0.00 -2.28 0.00; Ti -2.28 0.00 0.00; Ti 0.01 0.01 -2.29; Ti 2.29 0.00 0.01; Ti 0.00 2.29 0.01; Ti 0.02 0.02 2.29; N -2.12 -2.12 0.00; N 0.00 -2.13 2.13; N -2.13 0.00 2.13; N 0.00 -2.13 -2.13; N -2.13 0.00 -2.13; N 2.13 2.13 -0.01; N -2.13 2.13 0.00; N 2.13 -2.13 0.00; N 2.13 0.00 -2.13; N 0.00 2.13 -2.13; N 2.13 0.01 2.13; N 0.01 2.13 2.13"}, "the highest saddle, in r²SCAN": {"on a hop in which": "an atom of N moves 3.0 Å", "that atom's nearest atoms' distances, Å": {"Ti": [1.87, 1.92, 2.01, 2.36], "Cu": [1.89], "N": [2.4]}, "guest's nearest atoms' distances, Å": {"N": [1.89], "Ti": [2.28, 2.29, 2.29, 2.32, 2.32, 2.33]}, "guest's Bader charge, e": -0.82, "guest's Bader volume, Å³": 13.3, "guest's moment, μB": 0.0, "relaxation volume, Å³": 14.7, "atoms around the guest (x y z from it, Å)": "N 1.13 1.33 0.71; Ti 0.07 -0.08 2.27; Ti -2.29 -0.08 0.00; Ti -0.03 -0.09 -2.29; Ti -0.02 -2.32 -0.01; Ti 2.32 -0.14 0.03; Ti -0.20 2.32 -0.15; N 2.11 -0.05 -2.10; N -0.03 2.08 -2.14; N -2.12 -0.05 2.12; N -2.19 2.09 -0.02; N -2.15 -0.07 -2.14; N 0.00 -2.17 2.13; N -0.01 -2.19 -2.13; N -2.14 -2.19 0.00; N 2.13 -2.20 0.00; N 2.22 -0.17 2.24"}, "path": {"about": "Energies here are r²SCAN's with the quicker settings, over form A, which is the lowest with the final ones. These hops can be repeated without end, and each round advances the guest by 1.5 Å along [1 1 0] on average.", "forms": {"A": {"energy, eV": 0.0, "form": "The guest is on a site of N, 0.0 Å from its centre. Empty site: N (5.2 Å from the guest)."}, "B": {"energy, eV": 0.06, "form": "The guest is on a site of N, 0.09 Å from its centre. Empty site: N (2.9 Å from the guest)."}}, "hops": [{"from": "B", "to": "B", "in which": "an atom of N moves 3.0 Å", "top, eV": 2.91}, {"from": "B", "to": "B", "in which": "the guest moves 2.81 Å", "top, eV": 1.87}]}, "run_times": ["r²SCAN relaxation of the perfect supercell, in our DFT code (128 atoms): 56 s on 16 vCPUs (AMD EPYC).", "r²SCAN single points at the full cutoff, on the fine mesh with a search for lower electronic states, and on the coarse mesh, in our DFT code, 7 runs (127 to 128 atoms): 344 to 1,013 s each on 32 vCPUs (AMD EPYC, Intel Xeon).", "single points in PBEsol, RPBE, optB86b-vdW, in our DFT code, 4 runs (127 to 128 atoms): 116 to 486 s each on 8 vCPUs (AMD EPYC).", "relaxations of a reference crystal or molecule in each functional, in our DFT code, 8 runs (1 to 2 atoms): 6 to 13 s each on 8 vCPUs (AMD EPYC).", "a search for forms and paths with the learned potential PET-OMat-S 1.0, which only proposes structures (127 atoms): 379 s on 8 vCPUs (AMD EPYC).", "a stretch of the search for the lowest path, which is many r²SCAN relaxations and elastic bands, in our DFT code (127 atoms): 653 s on 16 vCPUs (AMD EPYC).", "single points in HSE06, in our DFT code (127 atoms): 55 s on one H200.", "a search for single sites' forms with the learned potential PET-OMat-S 1.0, which only proposes structures, 2 runs (127 to 128 atoms): 69 to 340 s each on 4 vCPUs (AMD EPYC).", "r²SCAN relaxations of one site, in our DFT code, 2 runs (127 to 128 atoms): 56 to 66 s each on 8 vCPUs (AMD EPYC)."]}